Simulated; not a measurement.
{"material": "amorphous SiO₂/largely crystalline HfO₂ with an oxide layer of 75% Li and 25% Pr", "family": "dipole layers between amorphous silica and largely crystalline hafnia", "design": {"dopant": "Pr", "codopant": "Li", "share": 75}, "added_cations_1e14_per_cm2": {"Li": 5.44, "Pr": 1.81}, "method": "Learned potentials made this structure. NEP89 quenched the two films, and PET-MAD relaxed them, and then, with every mass set to 25 u, melted the middle of the stack at 5000 K, held it at 3200 K for 4.5 ps, cooled it to 1400 K in 9 ps and then to 100 K, and relaxed it. r²SCAN in our DFT code at 500 eV (PAW, Γ point, dipole correction) then relaxed it for up to 12 steps, towards 0.12 eV/Å. Atoms tagged 0 stayed where the potentials put them, and those tagged 2 moved as one body. The undoped stacks' and crystalline oxides' values were calculated beforehand in our DFT code, with the same PAW files. A threshold shift is the vacuum step of a blank, which is the same stack with a layer of HfO₂, less this stack's. The learned potential is poor for open 4f shells, so it melted La in place of Pr, and only the DFT relaxation tells the two apart. There Pr is trivalent, with its 4f electrons held in the core, so their levels are left out of the gap.", "check_against_measurements": "This method missed its check: for six elements, differences between mean shifts were 0.32 V off, where 0.25 was allowed and predicting no change gives 0.44. That supports a large change's direction, and not its size. The other quantities are unchecked. No measured shift was compared for Li. No measured shift was compared for Pr.", "limits": "There is no silicon channel, gate metal or fixed charge, and the layer was put at the interface by hand. The potentials have no explicit long-range electrostatics. PET-MAD's energies favour large dipoles more than r²SCAN's do, so it probably exaggerates differences between layers. The slab's free faces can set its gap. The melt's height is fixed by an assumed volume for each oxide, which the added thickness mostly repeats.", "note": "This is one small glass. Its step scatters from glass to glass by 0.6 to 1.2 V, depending on the layer, so only the mean of many is a prediction. A state's shares are as our DFT code divides it among the atoms, and another division would give other shares.", "caution": "Some of these results are doubtful; see the notes after them.", "zero_of_the_shifts": "The blank only adds HfO₂ to HfO₂, which should shift nothing, yet its vacuum step lies 0.26 ± 0.05 V from that of the stack with no layer, for an unknown cause. So the zero of these shifts is unsure by about that much, and those from the blank were mostly more negative than the measured ones.", "threshold_shift_of_all_cells_V": {"mean": -0.906, "standard_error": 0.068, "cells": 128, "mean_from_the_stack_with_no_layer": -0.641}, "r2SCAN": {"vacuum_step_hafnia_less_silica_eV": -0.451, "slab_gap_eV": 4.444, "highest_filled_state_shares": {"O": 0.95, "Si": 0.0, "Hf": 0.05, "Li": 0.0, "Pr": 0.0}, "lowest_empty_state_shares": {"O": 0.39, "Si": 0.0, "Hf": 0.61, "Li": 0.0, "Pr": 0.0}, "threshold_shift_V": -0.283, "largest_force_left_eV_per_angstrom": 0.115, "dopants": {"Li": {"effective_coordination_number": 2.58, "oxygen_bond_angstrom": 1.9, "share_of_its_oxygens_on_Si": 0.64, "share_of_its_oxygens_on_Hf": 0.43}, "Pr": {"effective_coordination_number": 5.17, "oxygen_bond_angstrom": 2.398, "share_of_its_oxygens_on_Si": 0.89, "share_of_its_oxygens_on_Hf": 0.22}}, "Si_O_Si_bridges": 40, "oxygens_on_one_Si": 17, "O_O_bonds": 0}, "structure_from_the_learned_potentials": {"cell_angstrom": [10.5, 10.5, 28.0], "elements": "O O Si O O O O O O O Si O O O Si Si O O Si Si O O Si Si O O Si O Si Si O Si Si Si Si Si O Si Si O Si O Si O O O O O Si O O O O O O Si O O O O O O O Si O O Si O O O O O O Hf Hf Hf O O O Hf O O O O O Hf O O O Hf Hf Hf O O O Hf O O O O O Hf O O O O O O O Hf O O O O Hf O Hf O O Hf Hf O O O Hf O O O O O Hf O Hf Hf Hf Hf O Hf O O O Hf O Hf Li Li O Li Li Pr Pr O Li O Li O O O", "tags": "10100010110100101111011010000011100011111111101011110000100000100001011122112221211122111112122221211212212122121111121221112222222111121112222111111111111111", "positions_angstrom": [[8.734, 8.833, 10.224], [10.096, 2.97, 6.234], [3.712, 1.078, 12.252], [10.276, 7.886, 8.357], [8.275, 9.634, 7.713], [0.673, 5.413, 7.475], [8.304, 5.272, 10.409], [6.567, 9.819, 5.568], [1.065, 6.351, 9.936], [0.96, 8.984, 13.522], [7.968, 6.648, 6.582], [8.249, 7.222, 12.225], [10.433, 0.871, 7.778], [6.603, 4.826, 8.575], [8.775, 0.701, 13.718], [10.237, 1.318, 6.223], [0.608, 4.015, 11.343], [4.544, 9.214, 16.877], [7.529, 3.529, 14.058], [1.664, 5.084, 10.881], [8.426, 7.992, 5.727], [3.935, 3.53, 15.21], [4.875, 2.243, 14.994], [3.906, 7.888, 8.133], [2.372, 5.993, 12.001], [9.047, 0.356, 5.599], [1.273, 0.52, 8.609], [5.052, 3.951, 6.753], [8.095, 9.594, 6.101], [8.754, 8.41, 8.665], [8.18, 4.641, 12.891], [4.797, 8.984, 11.091], [3.084, 2.797, 9.82], [2.573, 0.771, 6.069], [4.541, 2.48, 7.204], [5.128, 10.182, 6.234], [4.377, 1.354, 13.686], [1.3, 0.05, 13.788], [7.936, 8.729, 11.655], [8.335, 9.95, 12.658], [7.586, 5.726, 11.806], [3.912, 8.275, 12.215], [0.99, 5.635, 15.587], [2.761, 4.366, 9.853], [1.669, 4.611, 16.665], [2.347, 10.496, 7.505], [3.604, 2.413, 11.319], [4.578, 6.407, 7.984], [7.89, 4.082, 9.37], [6.381, 8.786, 11.2], [5.998, 5.831, 11.808], [7.459, 2.69, 9.92], [7.896, 7.128, 8.152], [5.435, 1.147, 6.916], [3.135, 2.264, 6.408], [9.962, 4.317, 7.196], [6.416, 2.46, 14.694], [4.354, 2.448, 8.81], [2.32, 7.533, 7.894], [6.473, 6.124, 6.225], [8.878, 5.3, 6.472], [1.109, 0.936, 5.388], [4.129, 8.5, 9.649], [0.96, 6.769, 8.369], [9.624, 3.639, 8.643], [4.681, 8.892, 7.119], [5.628, 5.337, 7.376], [1.778, 1.969, 9.294], [3.78, 10.468, 5.31], [2.161, 0.256, 15.121], [10.412, 0.868, 13.676], [1.157, 9.979, 9.802], [5.779, 5.512, 20.68], [7.034, 2.01, 22.261], [8.696, 7.252, 17.234], [5.84, 1.799, 18.52], [8.502, 5.514, 20.866], [5.78, 2.011, 20.679], [5.742, 0.261, 22.636], [3.491, 7.383, 17.059], [5.74, 7.267, 22.635], [1.848, 0.169, 18.682], [1.996, 8.928, 16.932], [9.701, 9.058, 17.076], [0.487, 3.763, 22.628], [9.618, 7.263, 21.154], [1.899, 7.076, 18.468], [10.24, 5.885, 16.763], [7.532, 2.371, 17.587], [3.042, 0.181, 16.966], [8.743, 0.472, 17.211], [7.036, 9.009, 22.261], [4.539, 0.294, 18.984], [3.254, 2.013, 20.875], [5.783, 9.008, 20.678], [9.617, 3.762, 21.153], [0.488, 0.262, 22.628], [7.654, 5.367, 17.54], [8.504, 9.012, 20.867], [4.704, 3.382, 18.791], [7.079, 0.026, 18.27], [4.366, 7.265, 21.166], [2.14, 6.782, 15.484], [8.184, 7.261, 22.684], [2.929, 3.763, 22.688], [6.822, 7.884, 17.471], [5.741, 3.765, 22.636], [2.033, 3.813, 18.96], [8.182, 3.763, 22.68], [1.779, 9.011, 22.261], [9.911, 3.837, 18.948], [0.487, 7.262, 22.628], [8.611, 3.856, 15.24], [10.074, 2.015, 17.043], [6.287, 5.953, 16.039], [2.346, 2.049, 17.176], [0.897, 2.019, 18.601], [0.53, 5.507, 20.672], [8.28, 2.175, 13.237], [1.78, 5.51, 22.26], [7.036, 5.513, 22.261], [9.842, 7.23, 19.026], [8.323, 0.269, 15.227], [7.966, 6.99, 15.388], [9.617, 0.263, 21.155], [3.252, 9.015, 20.875], [2.928, 0.263, 22.69], [3.253, 5.514, 20.874], [0.527, 2.01, 20.673], [8.183, 0.261, 22.683], [4.368, 0.263, 21.166], [9.865, 0.28, 19.007], [8.823, 3.779, 17.171], [0.701, 8.948, 18.541], [5.679, 9.028, 18.61], [4.369, 3.765, 21.164], [4.408, 7.533, 18.961], [3.435, 3.758, 17.243], [6.306, 4.827, 14.454], [0.529, 9.008, 20.673], [8.5, 2.012, 20.867], [1.781, 2.012, 22.26], [2.926, 7.263, 22.688], [0.857, 5.412, 18.629], [6.097, 8.756, 15.666], [9.015, 5.958, 14.208], [4.609, 0.125, 11.251], [5.948, 1.781, 10.023], [1.34, 8.448, 15.253], [1.628, 8.379, 11.422], [4.31, 6.017, 13.307], [4.974, 7.264, 15.246], [10.448, 2.824, 10.132], [0.308, 5.307, 14.223], [10.21, 4.027, 12.978], [4.444, 5.544, 17.066], [2.244, 0.431, 12.466], [4.822, 1.502, 16.506]]}, "structure_after_r2SCAN": {"cell_angstrom": [10.5, 10.5, 28.0], "elements": "O O Si O O O O O O O Si O O O Si Si O O Si Si O O Si Si O O Si O Si Si O Si Si Si Si Si O Si Si O Si O Si O O O O O Si O O O O O O Si O O O O O O O Si O O Si O O O O O O Hf Hf Hf O O O Hf O O O O O Hf O O O Hf Hf Hf O O O Hf O O O O O Hf O O O O O O O Hf O O O O Hf O Hf O O Hf Hf O O O Hf O O O O O Hf O Hf Hf Hf Hf O Hf O O O Hf O Hf Li Li O Li Li Pr Pr O Li O Li O O O", "tags": "10100010110100101111011010000011100011111111101011110000100000100001011122112221211122111112122221211212212122121111121221112222222111121112222111111111111111", "positions_angstrom": [[8.746, 8.83, 10.208], [10.096, 2.97, 6.234], [3.663, 1.004, 12.157], [10.276, 7.886, 8.357], [8.275, 9.634, 7.713], [0.673, 5.413, 7.475], [8.336, 5.293, 10.327], [6.567, 9.819, 5.568], [1.035, 6.335, 9.93], [0.866, 8.924, 13.368], [7.968, 6.648, 6.582], [8.185, 7.187, 12.165], [10.433, 0.871, 7.778], [6.603, 4.826, 8.575], [8.746, 0.678, 13.578], [10.237, 1.318, 6.223], [0.614, 3.938, 11.265], [4.538, 9.122, 16.661], [7.474, 3.471, 13.884], [1.643, 5.049, 10.843], [8.426, 7.992, 5.727], [3.891, 3.443, 14.998], [4.841, 2.158, 14.826], [3.906, 7.888, 8.133], [2.363, 5.955, 11.952], [9.047, 0.356, 5.599], [1.273, 0.52, 8.609], [5.052, 3.951, 6.753], [8.095, 9.594, 6.101], [8.754, 8.41, 8.665], [8.119, 4.587, 12.741], [4.799, 8.951, 11.06], [3.071, 2.795, 9.796], [2.573, 0.771, 6.069], [4.541, 2.48, 7.204], [5.128, 10.182, 6.234], [4.329, 1.199, 13.592], [1.233, -0.02, 13.64], [7.917, 8.694, 11.601], [8.286, 9.922, 12.575], [7.542, 5.706, 11.694], [3.949, 8.234, 12.202], [0.984, 5.517, 15.38], [2.762, 4.367, 9.812], [1.645, 4.493, 16.467], [2.347, 10.496, 7.505], [3.568, 2.385, 11.296], [4.578, 6.407, 7.984], [7.908, 4.073, 9.337], [6.378, 8.766, 11.104], [5.957, 5.786, 11.623], [7.475, 2.681, 9.893], [7.896, 7.128, 8.152], [5.435, 1.147, 6.916], [3.135, 2.264, 6.408], [9.962, 4.317, 7.196], [6.371, 2.369, 14.476], [4.354, 2.448, 8.81], [2.32, 7.533, 7.894], [6.473, 6.124, 6.225], [8.878, 5.3, 6.472], [1.109, 0.936, 5.388], [4.087, 8.472, 9.647], [0.96, 6.769, 8.369], [9.624, 3.639, 8.643], [4.681, 8.892, 7.119], [5.628, 5.337, 7.376], [1.773, 1.972, 9.263], [3.78, 10.468, 5.31], [2.091, 0.168, 14.968], [10.38, 0.85, 13.511], [1.144, 9.964, 9.777], [5.773, 5.384, 20.46], [7.028, 1.882, 22.041], [8.69, 7.172, 17.011], [5.816, 1.687, 18.329], [8.496, 5.386, 20.647], [5.774, 1.883, 20.459], [5.736, 0.133, 22.416], [3.492, 7.281, 16.851], [5.734, 7.139, 22.416], [1.82, 0.057, 18.469], [1.991, 8.807, 16.728], [9.695, 8.968, 16.863], [0.481, 3.635, 22.408], [9.612, 7.134, 20.934], [1.892, 6.965, 18.272], [10.25, 5.827, 16.538], [7.503, 2.274, 17.409], [3.02, 0.075, 16.786], [8.726, 0.372, 17.048], [7.03, 8.881, 22.041], [4.508, 0.174, 18.771], [3.248, 1.885, 20.656], [5.776, 8.88, 20.458], [9.61, 3.634, 20.933], [0.482, 0.134, 22.409], [7.663, 5.275, 17.355], [8.498, 8.884, 20.648], [4.689, 3.277, 18.603], [7.056, -0.077, 18.092], [4.36, 7.137, 20.946], [2.143, 6.658, 15.258], [8.177, 7.133, 22.464], [2.922, 3.635, 22.468], [6.805, 7.78, 17.24], [5.734, 3.637, 22.416], [2.03, 3.714, 18.749], [8.175, 3.634, 22.46], [1.773, 8.883, 22.041], [9.909, 3.726, 18.735], [0.48, 7.134, 22.409], [8.556, 3.78, 15.067], [10.052, 1.911, 16.843], [6.287, 5.857, 15.888], [2.326, 1.945, 16.97], [0.886, 1.925, 18.388], [0.524, 5.378, 20.452], [8.262, 2.14, 13.064], [1.774, 5.382, 22.04], [7.029, 5.384, 22.041], [9.829, 7.116, 18.803], [8.297, 0.244, 15.077], [7.959, 6.864, 15.184], [9.611, 0.135, 20.935], [3.246, 8.887, 20.656], [2.922, 0.135, 22.471], [3.246, 5.386, 20.654], [0.521, 1.882, 20.454], [8.177, 0.133, 22.463], [4.362, 0.135, 20.947], [9.853, 0.165, 18.802], [8.796, 3.662, 16.988], [0.692, 8.826, 18.328], [5.662, 8.926, 18.389], [4.362, 3.637, 20.944], [4.404, 7.419, 18.729], [3.42, 3.652, 17.058], [6.242, 4.738, 14.287], [0.523, 8.88, 20.454], [8.494, 1.884, 20.647], [1.775, 1.884, 22.04], [2.92, 7.135, 22.469], [0.843, 5.313, 18.411], [6.051, 8.68, 15.431], [9.02, 5.838, 14.036], [4.578, 0.085, 11.154], [5.965, 1.772, 10.029], [1.298, 8.324, 15.063], [1.698, 8.328, 11.34], [4.323, 5.926, 13.197], [4.976, 7.164, 15.077], [10.401, 2.732, 10.103], [0.29, 5.155, 14.032], [10.155, 3.849, 12.864], [4.419, 5.43, 16.859], [2.201, 0.337, 12.328], [4.8, 1.445, 16.342]]}, "notes_on_the_results": {"known_limit": "Where our DFT code holds a lanthanide's 4f shell in the core, it uses pslibrary's PAW files with an added f projector. That projector was set by agreement with VASP, so a repeat in VASP isn't wholly independent. "}, "run_times": ["melt and quench of 2 cells with the learned potential PET-MAD, 64 runs (158 atoms): 2,025 to 6,160 s each on 4 vCPUs (AMD EPYC, Intel Xeon).", "r²SCAN relaxation in our DFT code, 128 runs (158 atoms): 114 to 981 s each on 16 vCPUs (AMD EPYC, Intel Xeon).", "HSE06 single point in our DFT code, 4 runs (158 atoms): 711 to 928 s each on 16 vCPUs (Intel Xeon)."]}